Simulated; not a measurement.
{"formula": "Na2SiN2", "space_group": "Pbcn", "property": "band gap", "method": {"name": "HSE06, without phonons or spin–orbit coupling, but for the values that name the coupling", "program": "dft", "known_error": "In our tests on 150 semiconductors to which it gave 1 to 4 eV, HSE06 missed the measured gap by 0.3 eV on average, and was up to about 1 eV too narrow in ionic ones."}, "notes": ["HSE06's band edges were sought on its k-mesh, at points where the ground state's bands lie at or near their edges, and where its own levels pointed to a narrower gap. So a place that symmetry doesn't fix is usually taken from those bands, and is only rough.", "Coordinates of k are in the reciprocal axes of the conventional cell."], "structure": {"cell": {"a": 9.374, "b": 5.479, "c": 4.826}, "sites": [["Na", "8d", 0.1572, 0.113, 0.0438], ["Si", "4c", 0, 0.5058, 0.25], ["N", "8d", 0.0925, 0.3254, 0.4971]], "relaxed_in": "r²SCAN", "starting_structure": "a calculated one from the Alexandria database"}, "values": {"band_gap_eV": 3.55, "gap_type": "indirect", "valence_top_at": "near k = (0, 0.44, 0)", "conduction_bottom_at": "Γ", "least_direct_gap_eV": 3.69, "least_direct_gap_at": "Γ", "band_gap_with_spin_orbit_eV": 3.55}, "ground_state": {"method": "r²SCAN", "program": "dft", "energy_above_hull_meV_per_atom": 0, "band_gap_eV": 2.84, "magnetic_order": "none"}, "notes_on_the_results": {"notes": ["Spin–orbit coupling doesn't change the gap in r²SCAN on this structure, and so is taken not to change HSE06's."]}, "run_times": {"this_property": ["HSE06 single point with band energies (20 atoms, 75 k-points, bands at 4 k-points): 35 s on 16 vCPUs (Intel Xeon).", "r²SCAN+SOC single point with band energies (20 atoms, 48 k-points, with a search for the band edges over many further k-points): 13 s on 16 vCPUs (Intel Xeon).", "Together these used 13 vCPU-minutes.", "Of these, the runs added for a study of the band edges with spin–orbit coupling (methods run: r²SCAN+SOC) used 3.5 vCPU-minutes.", "A calculation may also rest on runs that weren't added for it."]}}